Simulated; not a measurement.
{"formula": "Zr4SiC2P", "space_group": "P-6m2", "property": "orbital make-up of the electronic states", "method": {"name": "r²SCAN, with Löwdin's projections of the states", "program": "our DFT code", "known_error": "In our tests on 61 crystals, our DFT code and VASP agreed within 0.05 eV on a centre and 1 point on a share nine times in ten, but another choice of orbitals often changes a share by 10 to 60% of itself, and typically moves a centre by 0.1 eV, or by 0.3 for an early metal's d and 0.7 for a metal's p."}, "notes": ["Our DFT code projects the states on free atoms' orbitals, made orthogonal by Löwdin's method, and our own script averages over energy, so counts and shares are approximate.", "A shell's centre is the mean energy of the middle 80% of its filled states, over all its element's atoms, and its marks are the means around their 10% and 90% points. Its count includes its share of the bonds, so a formally empty shell has one too.", "Energies are from the Fermi level, and states are counted down to −17 eV. A shell may have gaps between its marks, so its centre is a mean and needn't be a level. Weight in a distant band can pull a mark far out, and the centre too.", "Densities of states are of both spins, and are converged to about 5%, except beside narrow peaks and in dips. Those at the Fermi level are averaged over about 0.1 eV, so beside a steep edge they take in its tail.", "The rest of the states lies in shells that aren't named, such as most elements' outer s, or in no orbital, as between the atoms. Most metals' empty p shells aren't projected on, so their neighbours' counts and shares take in part of that weight."], "structure": {"cell": {"a": 3.404, "c": 12.797}, "sites": [["Zr", "2g", 0, 0, 0.3608], ["Zr", "2h", "1/3", "2/3", 0.1607], ["Si", "1a", 0, 0, 0], ["C", "2i", "2/3", "1/3", 0.2592], ["P", "1d", "1/3", "2/3", 0.5]], "relaxed_in": "r²SCAN", "starting_structure": "a calculated one from the Open Quantum Materials Database"}, "values": {"filled_shells": {"Zr 4d": {"electrons_per_atom": 2.9, "centre_eV": null, "lower_mark_eV": null, "upper_mark_eV": -0.6}, "Si 3p": {"electrons_per_atom": 2.8, "centre_eV": -2.5, "lower_mark_eV": -5.1, "upper_mark_eV": -1.2}, "C 2p": {"electrons_per_atom": 3.3, "centre_eV": -3.06, "lower_mark_eV": -4.4, "upper_mark_eV": -2.1}, "P 3p": {"electrons_per_atom": 3.8, "centre_eV": -3.07, "lower_mark_eV": -5.0, "upper_mark_eV": -1.0}}, "states_at_the_fermi_level_per_eV_per_atom": 0.34, "mean_states_per_eV_per_atom_in_ranges_from_the_fermi_level": {"−1.5 to 0 eV": 0.34, "−0.3 to 0 eV": 0.32, "0 to 0.3 eV": 0.25, "0 to 1.5 eV": 0.34}, "shares_at_the_fermi_level_percent": {"Zr 4d": 85, "Si 3p": 4, "C 2p": 3, "P 3p": 3, "the rest": 5}, "states_at_the_fermi_level_per_eV_per_atom_of_its_element": {"Zr 4d": 0.58, "Si 3p": 0.11, "C 2p": 0.042, "P 3p": 0.077}}, "ground_state": {"method": "r²SCAN", "program": "our DFT code", "energy_above_hull_meV_per_atom": 98, "magnetic_order": "none"}, "notes_on_the_results": {"notes": ["Part of Zr 4d lies far down, among the s bands, which pull its lower mark down to −8.1 eV, and can pull its centre too, which comes out at −2.90 eV, so neither is given as a value.", "Within 1.5 eV of the Fermi level the density of states, per eV and atom and averaged over about 0.1 eV, is highest (0.48) at +0.90 eV. Within 1.5 eV of the Fermi level it is lowest (0.21) at +0.25 eV."]}, "run_times": {"this_property": ["Our DFT code, r²SCAN single point with density of states (8 atoms, 432 k-points, 2,904-point k-mesh for the density of states): 63 s on 4 vCPUs (Intel Xeon)."]}}